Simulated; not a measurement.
{"material": "amorphous SiO₂/largely crystalline HfO₂ with an oxide layer of 50% Be and 50% Sn", "family": "dipole layers between amorphous silica and largely crystalline hafnia", "design": {"dopant": "Sn", "codopant": "Be", "share": 50}, "added_cations_1e14_per_cm2": {"Be": 3.63, "Sn": 3.63}, "method": "Learned potentials made this structure. NEP89 quenched the two films, and PET-MAD relaxed them, and then, with every mass set to 25 u, melted the middle of the stack at 5000 K, held it at 3200 K for 4.5 ps, cooled it to 1400 K in 9 ps and then to 100 K, and relaxed it. r²SCAN at 500 eV (PAW, Γ point, dipole correction) then relaxed it for up to 12 steps, towards 0.12 eV/Å. Atoms tagged 0 stayed where the potentials put them, and those tagged 2 moved as one body. The undoped stacks' and crystalline oxides' values were calculated beforehand in the DFT code, with the same PAW files. A threshold shift is the vacuum step of a blank, which is the same stack with a layer of HfO₂, less this stack's.", "check_against_measurements": "This method missed its check: for six elements, differences between mean shifts were 0.32 V off, where 0.25 was allowed and predicting no change gives 0.44. That supports a large change's direction, and not its size. The other quantities are unchecked. No measured shift was compared for Be. No measured shift was compared for Sn.", "limits": "There is no silicon channel, gate metal or fixed charge, and the layer was put at the interface by hand. The potentials have no explicit long-range electrostatics. PET-MAD's energies favour large dipoles more than r²SCAN's do, so it probably exaggerates differences between layers. The slab's free faces can set its gap. The melt's height is fixed by an assumed volume for each oxide, which the added thickness mostly repeats.", "note": "This is one small glass. Its step scatters from glass to glass by 0.6 to 1.2 V, depending on the layer, so only the mean of many is a prediction. A state's shares are as the DFT code divides it among the atoms, and another division would give other shares.", "zero_of_the_shifts": "The blank only adds HfO₂ to HfO₂, which should shift nothing, yet its vacuum step lies 0.26 ± 0.05 V from that of the stack with no layer, for an unknown cause. So the zero of these shifts is unsure by about that much, and those from the blank were mostly more negative than the measured ones.", "threshold_shift_of_all_cells_V": {"mean": -0.002, "standard_error": 0.074, "cells": 120, "mean_from_the_stack_with_no_layer": 0.257}, "r2SCAN": {"vacuum_step_hafnia_less_silica_eV": -1.105, "slab_gap_eV": 2.847, "highest_filled_state_shares": {"Si": 0.03, "O": 0.62, "Hf": 0.0, "Be": 0.0, "Sn": 0.35}, "lowest_empty_state_shares": {"Si": 0.03, "O": 0.53, "Hf": 0.05, "Be": 0.01, "Sn": 0.38}, "threshold_shift_V": -1.037, "largest_force_left_eV_per_angstrom": 0.106, "dopants": {"Be": {"effective_coordination_number": 3.39, "oxygen_bond_angstrom": 1.59, "share_of_its_oxygens_on_Si": 0.23, "share_of_its_oxygens_on_Hf": 0.77}, "Sn": {"effective_coordination_number": 4.09, "oxygen_bond_angstrom": 2.011, "share_of_its_oxygens_on_Si": 0.56, "share_of_its_oxygens_on_Hf": 0.44}}, "Si_O_Si_bridges": 40, "oxygens_on_one_Si": 16, "O_O_bonds": 1}, "structure_from_the_learned_potentials": {"cell_angstrom": [10.5, 10.5, 29.0], "elements": "Si Si O O O Si O Si Si O O Si O O Si O O O O O O Si O O Si Si Si Si O O O Si O O O O Si O Si O O O O O Si O O O Si O O Si O Si O O Si O O O Si O Si O O O O O Si O Si O Hf O Hf O O O O O O O O O Hf Hf Hf Hf O O O O O O O Hf Hf Hf O O O O O Hf Hf O O O O Hf O Hf O O O Hf O Hf Hf O Hf O O Hf O O O O Hf Hf Hf O Hf O O O O O Hf O Hf O O O O Be O O Be O Sn O Sn Be O O O Be O Sn O O Sn O", "tags": "11010011101110000100101101000010011000100000001101111100010111110011101111111111112121212122211211222122222122221212212212121221212111212111122211111111111111111111", "positions_angstrom": [[4.889, 0.65, 14.734], [5.754, 7.542, 9.811], [6.332, 1.3, 5.489], [6.78, 2.444, 13.684], [5.314, 8.679, 8.697], [4.929, 1.329, 6.343], [4.891, 0.425, 13.118], [8.115, 3.87, 10.897], [1.5, 1.213, 12.158], [9.841, 3.925, 7.216], [6.744, 4.18, 11.707], [8.221, 7.349, 14.777], [1.608, 4.922, 10.757], [1.359, 10.039, 5.736], [8.41, 9.022, 7.683], [3.289, 8.158, 5.916], [5.456, 6.79, 6.712], [9.144, 5.044, 11.341], [3.045, 9.826, 7.929], [9.927, 9.384, 7.254], [4.578, 6.73, 10.517], [8.284, 3.799, 7.678], [3.402, 3.375, 9.34], [9.483, 8.395, 14.594], [10.483, 0.13, 6.381], [9.333, 6.44, 12.132], [7.74, 1.018, 6.264], [6.879, 6.454, 7.407], [4.402, 2.863, 6.423], [0.426, 1.409, 7.251], [2.154, 2.366, 11.239], [3.821, 6.833, 6.695], [3.861, 0.31, 5.653], [8.144, 10.243, 11.667], [6.34, 4.868, 14.415], [8.003, 7.577, 7.078], [0.567, 2.962, 7.642], [3.082, 6.84, 8.174], [1.898, 3.454, 10.107], [7.867, 2.301, 7.25], [8.279, 9.181, 9.275], [9.19, 0.723, 5.51], [6.716, 6.516, 9.026], [3.444, 5.372, 6.069], [4.472, 10.071, 8.702], [1.948, 3.514, 7.068], [9.239, 1.037, 13.687], [4.372, 10.479, 10.318], [2.856, 9.693, 6.299], [0.373, 6.456, 12.583], [8.626, 2.392, 11.375], [3.461, 7.413, 11.472], [6.592, 8.268, 10.996], [9.085, 0.988, 12.029], [8.104, 3.951, 9.27], [0.556, 2.949, 9.261], [3.469, 4.04, 7.018], [2.99, 6.312, 12.561], [7.447, 10.14, 7.045], [8.321, 6.514, 13.384], [6.096, 3.836, 13.179], [2.51, 10.492, 12.184], [1.626, 5.49, 12.322], [7.616, 3.489, 16.602], [3.98, 4.497, 8.523], [5.157, 0.792, 7.877], [2.198, 7.932, 10.633], [0.094, 0.703, 11.519], [4.061, 10.173, 11.915], [7.414, 4.981, 6.982], [8.067, 8.87, 10.826], [9.161, 7.766, 11.229], [7.691, 6.864, 19.337], [0.902, 5.935, 18.517], [7.677, 3.555, 18.69], [2.336, 7.784, 17.389], [9.559, 3.166, 14.804], [4.209, 9.95, 15.648], [1.584, 0.014, 15.966], [1.577, 4.307, 13.388], [5.902, 7.641, 19.893], [9.485, 0.173, 19.919], [2.366, 9.569, 23.502], [3.488, 1.698, 17.912], [2.364, 2.885, 21.977], [4.056, 3.46, 19.025], [5.864, 8.134, 21.982], [2.387, 5.785, 16.769], [4.115, 6.73, 21.496], [5.908, 3.221, 19.785], [9.366, 9.565, 23.507], [7.614, 9.252, 21.69], [2.364, 1.509, 23.449], [9.368, 7.978, 19.728], [8.324, 6.227, 15.982], [4.117, 0.22, 23.074], [5.754, 8.884, 16.544], [9.648, 4.681, 16.061], [2.365, 6.759, 23.452], [0.615, 9.252, 21.686], [0.618, 6.731, 21.495], [5.127, 7.068, 17.042], [0.614, 4.002, 21.684], [5.865, 2.886, 21.977], [7.616, 0.218, 23.075], [2.362, 4.317, 23.503], [7.613, 6.732, 21.496], [2.145, 3.327, 19.806], [4.114, 1.481, 21.493], [7.615, 5.469, 23.075], [0.617, 1.48, 21.491], [9.365, 2.885, 21.976], [9.264, 2.772, 19.945], [5.866, 4.314, 23.506], [6.367, 0.542, 15.509], [4.114, 5.469, 23.077], [7.616, 1.481, 21.492], [8.634, 10.125, 18.193], [0.616, 5.468, 23.074], [9.365, 6.756, 23.449], [0.293, 4.276, 19.412], [4.115, 4.003, 21.689], [2.459, 7.976, 19.934], [9.365, 8.135, 21.981], [10.148, 8.914, 17.412], [4.118, 9.255, 21.685], [9.365, 1.505, 23.445], [8.877, 5.185, 19.507], [2.366, 8.135, 21.979], [2.81, 10.35, 17.569], [0.616, 0.22, 23.073], [1.439, 10.223, 19.052], [4.138, 7.388, 19.001], [3.893, 5.471, 15.421], [5.864, 9.563, 23.511], [10.074, 3.661, 17.684], [9.366, 4.315, 23.504], [7.303, 8.7, 17.927], [5.833, 5.207, 16.304], [2.435, 3.606, 16.294], [0.794, 7.933, 18.841], [5.866, 1.503, 23.444], [7.616, 4.003, 21.687], [5.862, 6.754, 23.452], [3.61, 5.421, 18.563], [0.509, 0.325, 20.189], [6.78, 5.398, 18.207], [1.267, 1.774, 13.648], [3.696, 2.611, 16.609], [7.646, 1.36, 18.646], [3.173, 3.778, 14.38], [4.498, 3.686, 12.932], [7.866, 1.923, 15.24], [10.384, 2.135, 14.061], [8.999, 0.556, 16.348], [4.21, 8.608, 12.252], [0.725, 5.764, 15.749], [8.417, 1.342, 20.053], [4.426, 9.297, 18.197], [10.379, 9.755, 15.606], [4.074, 2.012, 15.153], [4.922, 3.595, 17.153], [1.294, 7.214, 8.988], [6.842, 8.128, 15.048]]}, "structure_after_r2SCAN": {"cell_angstrom": [10.5, 10.5, 29.0], "elements": "Si Si O O O Si O Si Si O O Si O O Si O O O O O O Si O O Si Si Si Si O O O Si O O O O Si O Si O O O O O Si O O O Si O O Si O Si O O Si O O O Si O Si O O O O O Si O Si O Hf O Hf O O O O O O O O O Hf Hf Hf Hf O O O O O O O Hf Hf Hf O O O O O Hf Hf O O O O Hf O Hf O O O Hf O Hf Hf O Hf O O Hf O O O O Hf Hf Hf O Hf O O O O O Hf O Hf O O O O Be O O Be O Sn O Sn Be O O O Be O Sn O O Sn O", "tags": "11010011101110000100101101000010011000100000001101111100010111110011101111111111112121212122211211222122222122221212212212121221212111212111122211111111111111111111", "positions_angstrom": [[4.83, 0.654, 14.644], [5.751, 7.541, 9.808], [6.332, 1.3, 5.489], [6.723, 2.436, 13.578], [5.314, 8.679, 8.697], [4.929, 1.329, 6.343], [4.854, 0.449, 13.033], [8.112, 3.919, 10.884], [1.461, 1.202, 12.106], [9.841, 3.925, 7.216], [6.716, 4.209, 11.645], [8.137, 7.362, 14.722], [1.618, 4.941, 10.687], [1.359, 10.039, 5.736], [8.41, 9.022, 7.683], [3.289, 8.158, 5.916], [5.456, 6.79, 6.712], [9.117, 5.129, 11.272], [3.045, 9.826, 7.929], [9.927, 9.384, 7.254], [4.575, 6.728, 10.51], [8.284, 3.799, 7.678], [3.403, 3.361, 9.32], [9.344, 8.455, 14.478], [10.483, 0.13, 6.381], [9.326, 6.482, 12.123], [7.74, 1.018, 6.264], [6.879, 6.454, 7.407], [4.402, 2.863, 6.423], [0.426, 1.409, 7.251], [2.155, 2.349, 11.21], [3.821, 6.833, 6.695], [3.861, 0.31, 5.653], [8.057, 10.338, 11.591], [6.292, 4.864, 14.327], [8.003, 7.577, 7.078], [0.567, 2.962, 7.642], [3.082, 6.84, 8.174], [1.904, 3.45, 10.088], [7.867, 2.301, 7.25], [8.279, 9.181, 9.275], [9.19, 0.723, 5.51], [6.716, 6.516, 9.026], [3.444, 5.372, 6.069], [4.472, 10.071, 8.702], [1.948, 3.514, 7.068], [9.217, 1.022, 13.641], [4.337, 10.48, 10.296], [2.856, 9.693, 6.299], [0.38, 6.495, 12.509], [8.67, 2.475, 11.404], [3.457, 7.409, 11.458], [6.573, 8.279, 10.994], [9.059, 1.023, 11.981], [8.104, 3.951, 9.27], [0.556, 2.949, 9.261], [3.469, 4.04, 7.018], [2.977, 6.3, 12.53], [7.447, 10.14, 7.045], [8.35, 6.424, 13.404], [6.041, 3.835, 13.093], [2.455, 10.466, 12.145], [1.608, 5.503, 12.252], [7.519, 3.486, 16.472], [3.98, 4.497, 8.523], [5.157, 0.792, 7.877], [2.204, 7.938, 10.614], [0.056, 0.696, 11.458], [4.01, 10.165, 11.878], [7.414, 4.981, 6.982], [8.03, 8.921, 10.826], [9.13, 7.865, 11.319], [7.623, 6.834, 19.167], [0.827, 5.925, 18.347], [7.602, 3.522, 18.553], [2.246, 7.791, 17.218], [9.478, 3.203, 14.667], [4.132, 9.94, 15.516], [1.505, 0.015, 15.82], [1.522, 4.291, 13.279], [5.844, 7.63, 19.731], [9.412, 0.152, 19.782], [2.3, 9.537, 23.328], [3.421, 1.672, 17.775], [2.298, 2.853, 21.803], [3.979, 3.438, 18.88], [5.798, 8.102, 21.808], [2.304, 5.802, 16.632], [4.048, 6.698, 21.322], [5.833, 3.192, 19.632], [9.3, 9.533, 23.333], [7.548, 9.22, 21.516], [2.298, 1.477, 23.275], [9.292, 7.972, 19.548], [8.262, 6.309, 15.985], [4.05, 0.187, 22.9], [5.662, 8.862, 16.419], [9.556, 4.723, 15.92], [2.299, 6.727, 23.278], [0.549, 9.22, 21.513], [0.551, 6.699, 21.322], [5.037, 7.05, 16.916], [0.548, 3.97, 21.51], [5.798, 2.854, 21.803], [7.55, 0.186, 22.901], [2.296, 4.285, 23.329], [7.547, 6.7, 21.322], [2.066, 3.304, 19.635], [4.047, 1.449, 21.319], [7.549, 5.437, 22.902], [0.551, 1.448, 21.317], [9.299, 2.852, 21.802], [9.208, 2.74, 19.771], [5.8, 4.281, 23.332], [6.3, 0.548, 15.419], [4.048, 5.437, 22.904], [7.55, 1.448, 21.318], [8.555, 10.106, 18.061], [0.549, 5.436, 22.9], [9.299, 6.724, 23.276], [0.218, 4.262, 19.241], [4.049, 3.971, 21.515], [2.381, 7.948, 19.765], [9.299, 8.102, 21.807], [10.071, 8.919, 17.24], [4.052, 9.223, 21.511], [9.299, 1.472, 23.271], [8.818, 5.17, 19.369], [2.3, 8.103, 21.806], [2.738, 10.332, 17.416], [0.55, 0.187, 22.899], [1.366, 10.211, 18.898], [4.076, 7.364, 18.872], [3.82, 5.452, 15.294], [5.798, 9.531, 23.337], [9.982, 3.674, 17.511], [9.299, 4.283, 23.33], [7.222, 8.698, 17.761], [5.734, 5.187, 16.198], [2.358, 3.594, 16.186], [0.718, 7.935, 18.673], [5.8, 1.471, 23.27], [7.549, 3.971, 21.513], [5.796, 6.722, 23.278], [3.53, 5.404, 18.421], [0.435, 0.339, 20.009], [6.687, 5.36, 18.094], [1.217, 1.787, 13.585], [3.605, 2.599, 16.493], [7.57, 1.338, 18.501], [3.109, 3.761, 14.277], [4.446, 3.681, 12.842], [7.8, 1.933, 15.136], [10.333, 2.163, 13.988], [8.936, 0.589, 16.25], [4.185, 8.611, 12.244], [0.65, 5.761, 15.592], [8.352, 1.321, 19.89], [4.342, 9.27, 18.055], [10.289, 9.806, 15.451], [3.994, 2.001, 15.046], [4.837, 3.572, 17.014], [1.299, 7.23, 8.981], [6.719, 8.095, 14.895]]}, "run_times": ["melt and quench of 2 cells with the learned potential PET-MAD, 64 runs (164 atoms): 2,167 to 7,486 s each on 4 vCPUs (AMD EPYC, Intel Xeon).", "r²SCAN relaxation, 128 runs (164 atoms): 135 to 988 s each on 16 vCPUs (AMD EPYC, Intel Xeon).", "HSE06 single point, 4 runs (164 atoms): 730 to 1,393 s each on 16 vCPUs (AMD EPYC, Intel Xeon)."]}